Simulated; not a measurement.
{"formula": "Ir2Se3", "space_group": "R-3c", "property": "effective masses", "method": {"name": "r²SCAN without spin–orbit coupling or phonons, as the bare bands' conductivity masses, averaged over each edge's carriers at 300 K", "program": "The DFT code and BoltzTraP2 26.3.1"}, "notes": ["A carrier's mass is the harmonic mean over directions.", "The distance to the next band is the least at one k-point, among the states within 0.1 eV of the edge.", "Spin–orbit coupling on its heavy atoms can change the masses markedly.", "Coordinates of k are in the reciprocal axes of the conventional cell."], "caution": "Some of these results are doubtful; see the notes after them.", "values": {"electron_mass_mₑ": 0.92, "electron_masses_by_direction_mₑ": {"in the ab plane": 0.87, "along c": 1.1}, "electron_density_of_states_mass_mₑ": 2.0, "effective_density_of_conduction_states_at_300_K_per_cm3": 7.3e+19, "conduction_bottom_at": "zone-boundary point k = (0, 0.5, 1)", "distance_to_the_next_conduction_band_eV": 0.24, "hole_mass_mₑ": 0.65, "hole_masses_by_direction_mₑ": {"in the ab plane": 0.77, "along c": 0.49}, "hole_density_of_states_mass_mₑ": 0.9, "effective_density_of_valence_states_at_300_K_per_cm3": 2.1e+19, "valence_top_at": "Γ", "distance_to_the_next_valence_band_eV": 0.15}, "structure": {"cell": {"a": 6.32, "c": 16.554}, "sites": [["Ir", "12c", 0, 0, 0.1485], ["Se", "18e", 0.2967, 0, 0.25]], "relaxed_in": "r²SCAN", "starting_structure": "a calculated one from the Alexandria database"}, "ground_state": {"method": "r²SCAN", "program": "dft", "energy_above_hull_meV_per_atom": 47, "magnetic_order": "none"}, "notes_on_the_results": {"notes": ["The gap of these bands, 0.63 eV, is well under HSE06's with spin–orbit coupling, 1.07, so their edges may be other states than the real ones, or have other shapes.", "The remaining notes are on the crystal's structure and ground state.", "At its size, the gap in r²SCAN is typically 20 to 40% too narrow, by our tests, and can be under half the real one."], "on_the_method": {"known_error": "These bands' gap is far from HSE06's, which our tests don't cover, and a light band's mass can then be off by a factor of two or more."}}, "run_times": {"this_property": ["r²SCAN single point with band energies (10 atoms, 5×5×5 k-mesh, bands at 40 k-points): 14 s on 4 vCPUs (AMD EPYC).", "r²SCAN single point with band energies, 5 runs (10 atoms, 5×5×5 k-mesh): from 10 s (bands at 146 k-points) to 18 s (bands at 320 k-points) on 16 vCPUs (AMD EPYC), summing to 72 s.", "BoltzTraP2, band interpolation and Boltzmann transport (10 atoms, 5 bands, 662 irreducible k-points): 28 s on 4 vCPUs (AMD EPYC).", "Together these used 22 vCPU-minutes."]}}